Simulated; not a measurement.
{"formula": "Ba4Sn3O10", "space_group": "I4/mmm", "property": "self-trapping of a carrier as a small polaron", "of": {"carrier": "electron"}, "method": {"name": "r²SCAN supercell at one k-point, searched from several distortions in PBEsol, with the carrier's self-interaction avoided by taking its energy from an orbital of the distorted, neutral cell and its forces from a run with a twentieth of it", "program": "VASP 6.6.1, with our DFT code for the permittivities", "known_error": "In 34 cases in oxides and halides, of which only three were free holes, it agreed with measurement on whether a carrier traps itself."}, "notes": ["A starting distortion around a single atom was calculated for Sn, and for no other element.", "Only a few of the crystal's bonds and sites were distorted, so a trap elsewhere isn't ruled out.", "The values leave out spin–orbit coupling.", "The remaining notes are on the crystal's structure and ground state.", "The gap of an oxide of Zn, Cd, In or tetravalent Sn in r²SCAN is often half the real one."], "values": {"trapping_energy_eV": 0.0}, "structure": {"cell": {"a": 4.143, "c": 29.83}, "sites": [["Ba", "4e", 0, 0, 0.2969], ["Ba", "4e", 0, 0, 0.4313], ["Sn", "2a", 0, 0, 0], ["Sn", "4e", 0, 0, 0.1387], ["O", "4c", 0, 0.5, 0], ["O", "4e", 0, 0, 0.0692], ["O", "4e", 0, 0, 0.2078], ["O", "8g", 0, 0.5, 0.1379]], "relaxed_in": "r²SCAN", "starting_structure": "a calculated one from the Alexandria database"}, "ground_state": {"method": "r²SCAN", "program": "our DFT code", "energy_above_hull_meV_per_atom": 0, "magnetic_order": "none"}, "notes_on_the_results": {"notes": ["The supercell has 85 atoms, and its images lie 9.3 Å apart. In that cell, at one mean-value k-point, away from Γ, VASP relaxed three starting distortions with PBEsol, in which none bound the electron, and then the likeliest of them with r²SCAN. In r²SCAN, at that k-point, the undistorted cell's lowest empty orbital is 64% on Sn and 35% on O, counting only what lies within spheres about the atoms, which would miss much of it if it is s-like.", "No self-trapped electron was found. From the likeliest starting structure it spread too far to count as localised in both functionals, even when the forces that it exerts on the atoms were artificially increased. So the trapping energy is given as 0. A large polaron, wider than the cell, isn't ruled out."]}, "run_times": {"this_property": ["Our DFT code, r²SCAN single point (17 atoms, 49 k-points): 8 s on 4 vCPUs (AMD EPYC).", "Our DFT code, r²SCAN DFPT Γ-point phonons, permittivity and Born charges with their ground state (17 atoms, 81 k-points, further k-points of its own for the field's response): 46 s on 16 vCPUs (AMD EPYC).", "pydefect, finite-size charge corrections, 2 runs: 2 s each on 4 vCPUs (AMD EPYC)."]}}